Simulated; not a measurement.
{"formula": "YNiP", "space_group": "P6_3/mmc", "property": "surface energy and work function", "of": {"face": "(1 0 -1 4)", "termination": "NiP, with 2 Y at 0.42 Å beneath it as cut"}, "method": {"name": "r²SCAN on a slab", "program": "dft", "known_error": "In our r²SCAN tests, work functions were 0.2 eV too low on average and up to 0.7 (37 faces of 16 crystals), and five elements' mean surface energies within 21% of measurement; compounds' are untested."}, "notes": ["The slab has no spin, so any moment that Ni would take up at the face is left out.", "The surface stress is rough: in our test on one face of a metal, it went from 0.8 to 1.9 N/m with the mesh and the thickness.", "The cut breaks 15.1 Y–Ni (2.93 to 3.00 Å), 15.1 Y–P (2.95 to 2.98 Å) and 5.0 Ni–P (2.24 Å) bonds per nm², for the two new faces together.", "The slab is bare and stoichiometric. A learned potential (PET-OMat) chose its cut and starting positions, from which r²SCAN relaxed it. A reconstruction may have been missed, and no other thickness was tried."], "structure": {"cell": {"a": 3.87, "c": 15.585}, "sites": [["Y", "2a", 0, 0, 0], ["Y", "2b", 0, 0, 0.25], ["Ni", "4f", "1/3", "2/3", 0.128], ["P", "4f", "1/3", "2/3", 0.6231]], "relaxed_in": "r²SCAN", "starting_structure": "a calculated one from the Materials Project", "slab": {"atoms": 60, "thickness_A": 12.7, "surface_cell": {"a": 3.87, "b": 20.56, "gamma": 90.0}}}, "values": {"surface_energy_J_per_m2": 1.44, "work_function_eV": 3.56, "tensile_surface_stress_averaged_over_directions_N_per_m": 0.7, "outer_atoms_move_out_from_slab_middle_A": {"Ni": -0.18, "P": -0.15}}, "ground_state": {"method": "r²SCAN", "program": "dft", "energy_above_hull_meV_per_atom": 0, "magnetic_order": "none"}, "run_times": {"this_property": ["The learned potential PET-OMat, first guess at the structure, which DFT may not use (12 atoms): 12 s on 4 vCPUs (AMD EPYC).", "The learned potential PET-OMat, screening and relaxations of candidate slabs, 3 runs (at most 112 atoms): from 38 s (1 face) to 2.5 min (14 faces) on 16 vCPUs (AMD EPYC), summing to 4.1 min.", "r²SCAN relaxation in a fixed cell, 5 runs (cell with vacuum): from 11 s (12 atoms, 100 k-points, 5 steps) to 95 s (48 atoms, 30 k-points, 5 steps) on 16 vCPUs (AMD EPYC), summing to 5.3 min.", "r²SCAN single point, 7 runs: from 32 s (12 atoms, 1,120 k-points) to 98 s (48 atoms, 56 k-points, cell with vacuum) on 16 vCPUs (AMD EPYC), summing to 7.8 min.", "r²SCAN single point, 2 runs (12 atoms): 23 s (980 k-points) and 28 s (196 k-points, cell with vacuum) on 4 vCPUs (AMD EPYC).", "Together these used 4.6 vCPU-hours.", "These runs were for 5 cuts of its faces together."]}}